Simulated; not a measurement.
{"material": "amorphous La₀.₆Ga₀.₄O₁.₅ on monolayer WS₂", "family": "amorphous insulators on monolayer channels", "design": {"channel": "WS2", "host": "La", "guest": "Ga", "share": 0.4, "nitrogen": 0}, "what": "one periodic stack of amorphous La₀.₆Ga₀.₄O₁.₅ and monolayer WS₂, with two interfaces", "formula": "Ga18La26W12H8O70S24", "method": "A stack is periodic, with one perfect trigonal prismatic sheet of 12 formula units between the two faces of a film of the insulator. The film was melted and quenched alone by the learned potential PET-MAD, with every mass set to 25 u, and four hydrogens on each face, which extra anions balance (two H₂O in an oxide). Restraints kept it within 21 Å, the anions apart, and each hydrogen on an anion near its face. That potential, with D3's dispersion, laid the sheet on the film and set the stack's height. Then r²SCAN+rVV10 relaxed its atoms for up to about eight steps at Γ, and r²SCAN at one other k-point lined up the sheet and the film's middle by the potentials at their atoms. The insulator's edges are medians over 6 cells of the glass alone, which PET-MAD quenched and r²SCAN relaxed. They are from PBE0 with 1/ε∞ of exact exchange, in one snapshot of PET-MAD's zero-point and 300 K vibrations. The sheet is cut from the 2H crystal, as r²SCAN+rVV10 relaxes that. Its edges are the free sheet's in HSE06, each moved as spin–orbit coupling moves r²SCAN's. The code is our DFT code, but for the crystal, the spin–orbit shifts and the glass's ε∞, which are VASP's.", "check_against_measurements": {"summary": "This method failed its check, against 20 barriers for holes by photoemission on MoS₂ and WS₂ of one or more layers. A change of insulator was 1.31 eV off (root mean square), where 0.5 was allowed and predicting no change gives 1.28. The values were 1.0 eV off, and the worst, one each of TiO₂ and ZnO, 2.5 eV. Three changes of channel on silica were 0.95 eV off, against 0.57. Six conduction edges by internal photoemission were from 0.4 eV too low to 1.4 eV too high. These figures are from before hydrogen was tethered to the anions in the melt. The channel's gap, which the barrier for electrons subtracts, is unchecked, as are the density, the permittivity and the bonds.", "properties": {}}, "caveats": ["The barriers rest on the dipoles of the film's faces, which the potential and the assumed amount of hydrogen set, and the standard errors leave that out. The potential feels no long-range field, and nothing keeps a film unpolarised. So a stack's barriers are for the film's middle, between faces whose own can differ by 2 eV. An insulator that is grown on a sheet may meet it quite differently, and its screening of the sheet's gap isn't included.", "A stack has a gap if r²SCAN gives it over 0.3 eV at its one k-point. The others are averaged in, and the mean is unsound if they are the majority.", "By our own rule, a cell is partly crystallised if its cations' strongest Bragg peak is over half a perfect crystal's. Glassy ones have 0.15 to 0.4 of it, and some lie between.", "The hybrid's gaps of these glasses can miss those of real films by about 2 eV either way. Silica's is 9.9 eV against a measured 8.9 (Afanas'ev and Stesmans, 2000).", "The quick quench leaves defects in some films, such as molecules of water, or silicon with under four anions."], "this_stack": {"electron_barrier_ev": 2.697, "hole_barrier_ev": 0.573, "r2scan_gap_at_one_k_point_ev": 1.182}, "mean_of_all_stacks": {"electron_barrier_ev": 2.59, "hole_barrier_ev": 0.679, "percent_with_a_gap": 100.0}, "partly_crystallised": false, "strongest_bragg_peak_of_the_cations": 0.246, "closest_pair_across_without_hydrogen": {"atoms": "S–O", "angstrom": 2.91}, "hydrogens_on_no_anion": 0, "oxygens_with_two_or_more_hydrogens": 0, "quench_ps": 14.7, "structure_from_learned_potential": {"lattice_angstrom": [[10.97, 0.0, 0.0], [-5.485, 9.5, 0.0], [0.0, 0.0, 25.028]], "sites_fractional": [["W", 0.1751, 0.6648, 0.0592], ["S", 0.8406, 0.3316, 0.9955], ["S", 0.8389, 0.3304, 0.1198], ["W", 0.3416, 0.9979, 0.0611], ["S", 0.0077, 0.6661, 0.9974], ["S", 0.0072, 0.6619, 0.1205], ["W", 0.1729, 0.1658, 0.0615], ["S", 0.8418, 0.8317, 0.9972], ["S", 0.8396, 0.8324, 0.1221], ["W", 0.3401, 0.4985, 0.0597], ["S", 0.0089, 0.1649, 0.9976], ["S", 0.0057, 0.1674, 0.1222], ["W", 0.5064, 0.8305, 0.0593], ["S", 0.1749, 0.4986, 0.9965], ["S", 0.1735, 0.4982, 0.1218], ["W", 0.5076, 0.3312, 0.06], ["S", 0.1741, 0.9989, 0.001], ["S", 0.1734, 0.9979, 0.1237], ["W", 0.674, 0.6648, 0.0597], ["S", 0.3398, 0.3302, 0.9981], ["S", 0.3416, 0.333, 0.1224], ["W", 0.8415, 0.9983, 0.0593], ["S", 0.5071, 0.6642, 0.9972], ["S", 0.5066, 0.6641, 0.1222], ["W", 0.6729, 0.1643, 0.058], ["S", 0.3406, 0.8328, 0.9975], ["S", 0.3406, 0.8301, 0.1228], ["W", 0.8394, 0.4975, 0.0583], ["S", 0.5042, 0.1636, 0.9972], ["S", 0.5094, 0.1658, 0.1222], ["W", 0.0056, 0.8308, 0.0606], ["S", 0.6721, 0.4977, 0.9968], ["S", 0.675, 0.4984, 0.1219], ["W", 0.0079, 0.3324, 0.0587], ["S", 0.6744, 0.9972, 0.996], ["S", 0.6738, 0.9986, 0.1202], ["La", 0.502, 0.5425, 0.2759], ["O", 0.8334, 0.3297, 0.6643], ["O", 0.6834, 0.5251, 0.3084], ["Ga", 0.2162, 0.5732, 0.6451], ["La", 0.8683, 0.9062, 0.3921], ["O", 0.5296, 0.1804, 0.409], ["O", 0.3369, 0.71, 0.5338], ["O", 0.1154, 0.9237, 0.4019], ["O", 0.4439, 0.3952, 0.37], ["O", 0.6316, 0.9334, 0.4698], ["O", 0.6791, 0.8386, 0.8153], ["La", 0.6301, 0.3465, 0.6204], ["O", 0.9705, 0.4464, 0.2332], ["Ga", 0.2162, 0.8639, 0.4439], ["La", 0.5046, 0.7795, 0.7475], ["O", 0.5201, 0.9778, 0.5842], ["La", 0.9311, 0.9345, 0.6355], ["Ga", 0.1366, 0.068, 0.7541], ["Ga", 0.6492, 0.646, 0.5175], ["O", 0.1457, 0.546, 0.7122], ["O", 0.5025, 0.1965, 0.6989], ["La", 0.2102, 0.1248, 0.8878], ["O", 0.8289, 0.2903, 0.4388], ["La", 0.352, 0.9723, 0.6533], ["La", 0.5593, 0.0873, 0.5009], ["O", 0.9498, 0.9731, 0.7711], ["Ga", 0.8618, 0.2129, 0.7121], ["Ga", 0.1888, 0.3963, 0.3554], ["O", 0.7321, 0.4861, 0.7418], ["O", 0.2495, 0.0575, 0.8061], ["La", 0.4663, 0.7321, 0.4137], ["La", 0.785, 0.7281, 0.7759], ["O", 0.2032, 0.4193, 0.6109], ["O", 0.2322, 0.2635, 0.744], ["O", 0.6876, 0.7796, 0.2451], ["La", 0.8703, 0.4945, 0.4986], ["O", 0.8194, 0.018, 0.5724], ["La", 0.2988, 0.198, 0.4159], ["O", 0.9449, 0.8379, 0.3159], ["O", 0.0502, 0.5007, 0.8617], ["La", 0.2807, 0.4495, 0.5197], ["Ga", 0.2507, 0.0863, 0.5468], ["O", 0.2643, 0.4168, 0.2461], ["Ga", 0.881, 0.8538, 0.2482], ["O", 0.9335, 0.2999, 0.777], ["Ga", 0.7121, 0.3063, 0.391], ["Ga", 0.9863, 0.2767, 0.4531], ["O", 0.986, 0.6779, 0.7767], ["O", 0.8178, 0.6553, 0.6369], ["O", 0.8019, 0.8023, 0.4869], ["O", 0.6873, 0.5093, 0.5363], ["O", 0.399, 0.9318, 0.7464], ["O", 0.1264, 0.2118, 0.3346], ["Ga", 0.639, 0.6389, 0.6454], ["O", 0.2851, 0.0485, 0.3071], ["O", 0.5939, 0.7078, 0.5807], ["La", 0.2093, 0.8098, 0.8111], ["Ga", 0.5548, 0.1127, 0.7529], ["O", 0.4573, 0.5493, 0.7591], ["La", 0.8932, 0.5466, 0.3038], ["O", 0.1506, 0.8768, 0.8929], ["La", 0.2614, 0.2631, 0.6517], ["O", 0.4563, 0.8225, 0.292], ["Ga", 0.1846, 0.737, 0.5513], ["O", 0.5024, 0.4546, 0.6496], ["Ga", 0.6275, 0.5276, 0.3799], ["La", 0.8366, 0.0658, 0.8244], ["La", 0.2282, 0.6126, 0.2666], ["O", 0.4677, 0.3232, 0.2406], ["O", 0.9708, 0.0434, 0.2378], ["O", 0.6503, 0.7057, 0.3768], ["O", 0.7628, 0.4929, 0.4096], ["O", 0.9643, 0.1555, 0.6709], ["O", 0.0493, 0.4298, 0.3279], ["O", 0.9122, 0.7088, 0.2267], ["O", 0.033, 0.3849, 0.5143], ["O", 0.1324, 0.7286, 0.3111], ["La", 0.4864, 0.0401, 0.3287], ["La", 0.2037, 0.4512, 0.7921], ["O", 0.0281, 0.137, 0.8728], ["O", 0.1011, 0.7065, 0.4838], ["O", 0.3487, 0.3662, 0.8536], ["O", 0.3869, 0.7395, 0.6488], ["La", 0.4885, 0.3652, 0.7706], ["O", 0.1133, 0.1063, 0.5835], ["Ga", 0.7943, 0.963, 0.5041], ["O", 0.7392, 0.2852, 0.5496], ["O", 0.7528, 0.9993, 0.3348], ["O", 0.6919, 0.0639, 0.7366], ["O", 0.6995, 0.7828, 0.6934], ["O", 0.6692, 0.0657, 0.2417], ["La", 0.9079, 0.2136, 0.2852], ["O", 0.3118, 0.0227, 0.4868], ["O", 0.6116, 0.2269, 0.8114], ["O", 0.938, 0.0919, 0.458], ["La", 0.2175, 0.1884, 0.2491], ["O", 0.0842, 0.5996, 0.6031], ["O", 0.3621, 0.8764, 0.4033], ["O", 0.403, 0.1737, 0.5953], ["O", 0.32, 0.6841, 0.81], ["Ga", 0.4849, 0.797, 0.5836], ["O", 0.7323, 0.2734, 0.3214], ["La", 0.8294, 0.4325, 0.8199], ["O", 0.1516, 0.0046, 0.6864], ["O", 0.6881, 0.5381, 0.8463], ["O", 0.4925, 0.5883, 0.4754], ["La", 0.9277, 0.2571, 0.5917], ["O", 0.1893, 0.8925, 0.5806], ["O", 0.2983, 0.253, 0.5026], ["O", 0.1715, 0.3708, 0.4284], ["Ga", 0.1298, 0.8862, 0.3298], ["Ga", 0.6426, 0.8996, 0.277], ["La", 0.9446, 0.5763, 0.6895], ["O", 0.3395, 0.571, 0.3409], ["H", 0.5528, 0.3236, 0.2507], ["H", 0.6488, 0.0504, 0.2039], ["H", 0.8903, 0.6779, 0.1903], ["H", 0.9395, 0.4418, 0.1968], ["H", 0.0874, 0.5126, 0.8973], ["H", 0.1073, 0.8085, 0.921], ["H", 0.4113, 0.4494, 0.8735], ["H", 0.666, 0.5569, 0.8814]]}, "structure_after_r2scan": {"lattice_angstrom": [[10.97, 0.0, 0.0], [-5.485, 9.5, 0.0], [0.0, 0.0, 25.028]], "sites_fractional": [["W", 0.1384, 0.6536, 0.0568], ["S", 0.8038, 0.3196, 0.9939], ["S", 0.8026, 0.3197, 0.1193], ["W", 0.3042, 0.9865, 0.0585], ["S", 0.9709, 0.654, 0.9943], ["S", 0.9719, 0.6516, 0.1191], ["W", 0.1354, 0.1542, 0.0595], ["S", 0.8046, 0.8204, 0.9949], ["S", 0.8045, 0.8213, 0.1201], ["W", 0.3047, 0.4871, 0.0581], ["S", 0.9714, 0.1541, 0.9951], ["S", 0.9685, 0.1553, 0.1213], ["W", 0.4701, 0.8187, 0.0575], ["S", 0.1388, 0.4864, 0.9946], ["S", 0.1379, 0.4874, 0.1201], ["W", 0.4706, 0.3197, 0.0585], ["S", 0.1363, 0.9883, 0.9977], ["S", 0.1366, 0.9859, 0.1217], ["W", 0.6375, 0.6537, 0.0577], ["S", 0.303, 0.3191, 0.9962], ["S", 0.3046, 0.3208, 0.1215], ["W", 0.8053, 0.9882, 0.0576], ["S", 0.4706, 0.6527, 0.9949], ["S", 0.4711, 0.6534, 0.121], ["W", 0.6364, 0.153, 0.0568], ["S", 0.3056, 0.8216, 0.9949], ["S", 0.3036, 0.8185, 0.1208], ["W", 0.8039, 0.4868, 0.0566], ["S", 0.4684, 0.1529, 0.9949], ["S", 0.4716, 0.1533, 0.1209], ["W", 0.9701, 0.8192, 0.0581], ["S", 0.6356, 0.4862, 0.9948], ["S", 0.639, 0.4875, 0.1205], ["W", 0.9705, 0.32, 0.0572], ["S", 0.6374, 0.9858, 0.9945], ["S", 0.6367, 0.986, 0.1191], ["La", 0.5126, 0.5662, 0.2852], ["O", 0.854, 0.3305, 0.6668], ["O", 0.6855, 0.537, 0.3188], ["Ga", 0.2359, 0.5745, 0.6456], ["La", 0.8615, 0.91, 0.3908], ["O", 0.5353, 0.1848, 0.411], ["O", 0.3585, 0.7101, 0.5295], ["O", 0.1165, 0.9246, 0.4039], ["O", 0.4361, 0.3988, 0.3689], ["O", 0.6395, 0.9353, 0.471], ["O", 0.6978, 0.8328, 0.8138], ["La", 0.6469, 0.3438, 0.6247], ["O", 0.9691, 0.4528, 0.2344], ["Ga", 0.2227, 0.8659, 0.4432], ["La", 0.5189, 0.7787, 0.7474], ["O", 0.534, 0.9766, 0.5836], ["La", 0.9456, 0.9349, 0.6361], ["Ga", 0.1568, 0.0608, 0.7528], ["Ga", 0.6693, 0.6438, 0.5168], ["O", 0.1689, 0.5551, 0.7134], ["O", 0.51, 0.19, 0.7004], ["La", 0.2348, 0.1215, 0.8844], ["O", 0.8391, 0.299, 0.4397], ["La", 0.3663, 0.9678, 0.6529], ["La", 0.5728, 0.0973, 0.504], ["O", 0.9713, 0.9673, 0.7716], ["Ga", 0.8757, 0.2101, 0.7142], ["Ga", 0.1983, 0.4085, 0.3583], ["O", 0.7444, 0.4791, 0.7363], ["O", 0.2682, 0.0499, 0.8054], ["La", 0.4605, 0.7296, 0.425], ["La", 0.8001, 0.7232, 0.7692], ["O", 0.2212, 0.4193, 0.6123], ["O", 0.2465, 0.2561, 0.7453], ["O", 0.6963, 0.7937, 0.2429], ["La", 0.8875, 0.4973, 0.5014], ["O", 0.8322, 0.016, 0.5729], ["La", 0.3017, 0.1959, 0.4164], ["O", 0.9562, 0.862, 0.3147], ["O", 0.0627, 0.5378, 0.862], ["La", 0.2963, 0.4438, 0.5214], ["Ga", 0.2643, 0.0836, 0.5472], ["O", 0.2702, 0.4319, 0.2515], ["Ga", 0.8906, 0.8703, 0.2474], ["O", 0.9527, 0.295, 0.7795], ["Ga", 0.7167, 0.3177, 0.3948], ["Ga", 0.9959, 0.2817, 0.4541], ["O", 0.0, 0.6769, 0.7728], ["O", 0.8403, 0.6717, 0.641], ["O", 0.8119, 0.8047, 0.4846], ["O", 0.715, 0.5183, 0.5431], ["O", 0.4094, 0.9251, 0.7473], ["O", 0.1236, 0.2208, 0.3359], ["Ga", 0.6538, 0.6408, 0.6431], ["O", 0.2969, 0.0623, 0.3123], ["O", 0.6065, 0.7043, 0.5779], ["La", 0.2193, 0.7951, 0.8124], ["Ga", 0.5633, 0.1065, 0.7549], ["O", 0.4629, 0.5431, 0.7562], ["La", 0.8901, 0.5526, 0.3058], ["O", 0.1754, 0.8747, 0.8977], ["La", 0.2805, 0.2619, 0.6522], ["O", 0.4587, 0.8327, 0.2811], ["Ga", 0.2055, 0.7379, 0.5496], ["O", 0.5201, 0.4559, 0.6486], ["Ga", 0.6145, 0.5321, 0.3916], ["La", 0.8603, 0.0571, 0.8238], ["La", 0.232, 0.6246, 0.2707], ["O", 0.4806, 0.3518, 0.2394], ["O", 0.988, 0.0579, 0.2324], ["O", 0.6401, 0.7125, 0.378], ["O", 0.7546, 0.4969, 0.4179], ["O", 0.9784, 0.1524, 0.6736], ["O", 0.0557, 0.4423, 0.3319], ["O", 0.8963, 0.7101, 0.2234], ["O", 0.0483, 0.3862, 0.5161], ["O", 0.127, 0.7385, 0.3088], ["La", 0.4985, 0.0455, 0.3323], ["La", 0.2253, 0.4506, 0.7907], ["O", 0.0442, 0.126, 0.8807], ["O", 0.1175, 0.7053, 0.4829], ["O", 0.3675, 0.3668, 0.8553], ["O", 0.4054, 0.7409, 0.6472], ["La", 0.5049, 0.3625, 0.77], ["O", 0.131, 0.1105, 0.5842], ["Ga", 0.8047, 0.9645, 0.5044], ["O", 0.7569, 0.2861, 0.5528], ["O", 0.7493, 0.008, 0.3316], ["O", 0.7047, 0.0632, 0.739], ["O", 0.7065, 0.7846, 0.6911], ["O", 0.6848, 0.0872, 0.2388], ["La", 0.916, 0.2287, 0.2884], ["O", 0.3233, 0.0214, 0.4863], ["O", 0.6222, 0.2277, 0.8114], ["O", 0.9431, 0.095, 0.4564], ["La", 0.2312, 0.2061, 0.2565], ["O", 0.1067, 0.6025, 0.6024], ["O", 0.3647, 0.8764, 0.3998], ["O", 0.4222, 0.1717, 0.5942], ["O", 0.341, 0.6807, 0.8144], ["Ga", 0.5034, 0.7982, 0.5822], ["O", 0.7408, 0.2883, 0.3247], ["La", 0.8458, 0.4309, 0.8144], ["O", 0.168, 0.9983, 0.6852], ["O", 0.704, 0.5374, 0.8415], ["O", 0.5168, 0.5664, 0.471], ["La", 0.9453, 0.2552, 0.5934], ["O", 0.205, 0.8908, 0.5795], ["O", 0.3119, 0.2507, 0.5029], ["O", 0.1836, 0.3761, 0.4308], ["Ga", 0.1362, 0.8983, 0.3317], ["Ga", 0.6472, 0.9146, 0.2711], ["La", 0.9663, 0.5807, 0.6863], ["O", 0.3437, 0.5888, 0.3459], ["H", 0.5557, 0.3431, 0.2555], ["H", 0.6515, 0.0769, 0.2026], ["H", 0.8153, 0.6567, 0.2007], ["H", 0.9353, 0.4493, 0.1987], ["H", 0.1182, 0.5425, 0.8926], ["H", 0.1027, 0.7922, 0.9152], ["H", 0.4334, 0.4557, 0.8713], ["H", 0.6774, 0.5668, 0.8735]]}, "definitions": "The barrier for holes is the channel's valence edge less the insulator's, and that for electrons is the insulator's conduction edge less the channel's. By our own rule, the glass's valence edge passes over one filled level for every 20 anions, which in oxides usually puts it 0.2 to 0.7 eV under the highest, and with nitrogen can put it further. Its conduction edge passes over up to as many empty levels that are spread over fewer than ten atoms.", "run_times": ["r²SCAN and HSE06 on the channel in our DFT code, 2 runs (3 to 12 atoms): 22 to 28 s each on 16 vCPUs (AMD EPYC, Intel Xeon).", "melt, quench and vibrations of the glass with PET-MAD, 6 runs (100 atoms): 925 to 2,149 s each on 4 vCPUs (AMD EPYC, Intel Xeon).", "r²SCAN relaxation of the glass in our DFT code, 6 runs (100 atoms): 144 to 600 s each on 16 vCPUs (AMD EPYC).", "levels of the glass in our DFT code, once with HSE06 and twice with dielectric-dependent PBE0, 6 runs (100 atoms): 343 to 1,923 s each on 16 vCPUs (AMD EPYC, Intel Xeon).", "melt and quench of the film with PET-MAD, 16 runs (122 atoms): 1,922 to 2,741 s each on 4 vCPUs (AMD EPYC).", "relaxation of the sheet on the film with PET-MAD and D3, 16 runs (158 atoms): 393 to 560 s each on 4 vCPUs (AMD EPYC).", "r²SCAN+rVV10 relaxation of the stack in our DFT code, 16 runs (158 atoms): 78 to 249 s each on 16 vCPUs (AMD EPYC, Intel Xeon)."]}